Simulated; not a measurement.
{"formula": "MgAlGe", "space_group": "Pnma", "property": "relaxed structure and formation energy", "method": {"name": "r²SCAN", "program": "dft", "known_error": "On alloys and other crystals with few anions or none in our tests, it missed measured formation enthalpies by 0.05 eV per atom and volumes by 1.5% on average. Its competing phases and elements may have used any of our builds. Put on one zero, their energies agreed within 0.13 meV per atom in nine of ten, but about one magnetic run in fifty ended in another state."}, "notes": ["A learned potential took the relaxation's first steps, and DFT finished it. No distortion of lower symmetry was looked for, except any that an order of spins or orbitals brings, so the crystal may be unstable against one.", "The hull is built from a list of measured and predicted phases of these elements, in the same method. Most of those were relaxed by a learned potential and then loosely by DFT, which in a few left the potential's cell as it was.", "The states at the Fermi level are averaged over about 0.1 eV.", "The formation energy is relative to hcp Mg, fcc Al and diamond Ge.", "Our list of phases has no other structure of this formula, so none was compared."], "structure": {"cell": {"a": 6.655, "b": 4.029, "c": 8.223}, "sites": [["Mg", "4c", 0.0435, 0.25, 0.1779], ["Al", "4c", 0.1357, 0.25, 0.5694], ["Ge", "4c", 0.251, 0.25, 0.8805]], "relaxed_in": "r²SCAN", "before_relaxation": {"source": "a calculated one from the Alexandria database", "space_group": "Pnma", "cell": {"a": 6.675, "b": 4.202, "c": 8.114}, "sites": [["Mg", "4c", 0.037, 0.25, 0.1766], ["Al", "4c", 0.1401, 0.25, 0.5647], ["Ge", "4c", 0.2556, 0.25, 0.8797]]}}, "values": {"formation_energy_eV_per_atom": -0.08, "energy_above_hull_meV_per_atom": 110, "cohesive_energy_eV_per_atom": 3.14, "band_gap_eV": 0.0, "states_at_fermi_level_per_eV_per_atom": 0.24, "unenhanced_sommerfeld_coefficient_mJ_per_K2_per_mol_of_atoms": 0.56, "density_g_per_cm3": 3.73, "volume_Å3_per_atom": 18.37, "magnetic_order": "none", "dimensions_of_bonding": 3, "is_polar": false, "nearest_neighbours_Å": {"Al–Ge": 2.59, "Mg–Ge": 2.81}, "neighbours": {"Mg": "5 Ge (1 at 2.81, 2 at 2.85 and 2 at 2.95 Å) and 6 Al at 3.07 to 3.39 Å", "Al": "4 Ge (1 at 2.59, 2 at 2.65 and 1 at 2.67 Å), 2 Al at 2.94 Å and 6 Mg at 3.07 to 3.39 Å", "Ge": "4 Al (1 at 2.59, 2 at 2.65 and 1 at 2.67 Å) and 5 Mg (1 at 2.81, 2 at 2.85 and 2 at 2.95 Å)"}, "shortest_distances_of_other_pairs_Å": {"Mg–Mg": 3.53, "Ge–Ge": 3.96}, "lowest_mixture_of_other_formulas": [{"formula": "MgAl2Ge2", "space_group": "P-3m1", "share_of_atoms": 0.556, "formation_energy_eV_per_atom": -0.13, "structure_is_from": "the Materials Project"}, {"formula": "Mg2Ge", "space_group": "Fm-3m", "share_of_atoms": 0.333, "formation_energy_eV_per_atom": -0.351, "structure_is_from": "the Materials Project"}, {"formula": "Al", "share_of_atoms": 0.111}], "energy_above_that_mixture_meV_per_atom": 110}, "notes_on_the_results": {"notes": ["No moments survive from a start with parallel spins."]}, "run_times": {"relaxation_and_ground_state": ["The learned potential PET-MAD, first guess at the structure, which DFT may not use (12 atoms): 13 s on 4 vCPUs (AMD EPYC).", "r²SCAN single point, 4 runs (12 atoms): from 10 s (144 k-points, light settings) to 22 s (400 k-points) on 4 vCPUs (AMD EPYC), summing to 65 s.", "r²SCAN relaxation (12 atoms, 168 k-points, 7 steps): 10 s on 16 vCPUs (AMD EPYC).", "r²SCAN single point with band energies (12 atoms, 200 k-points, bands at 198 k-points): 10 s on 16 vCPUs (AMD EPYC).", "Together these used 11 vCPU-minutes."]}}